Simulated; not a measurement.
{"formula": "NbRuRhGa", "space_group": "I-4m2", "property": "relaxed structure and formation energy", "method": {"name": "r²SCAN", "program": "dft", "known_error": "On alloys and other crystals with few anions or none in our tests, it missed measured formation enthalpies by 0.05 eV per atom and volumes by 1.5% on average. Its competing phases and elements may have used any of our builds. Put on one zero, their energies agreed within 0.13 meV per atom in nine of ten, but about one magnetic run in fifty ended in another state."}, "notes": ["A learned potential took the relaxation's first steps, and DFT finished it. No distortion of lower symmetry was looked for, except any that an order of spins or orbitals brings, so the crystal may be unstable against one.", "The hull is built from a list of measured and predicted phases of these elements, in the same method. Most of those were relaxed by a learned potential and then loosely by DFT, which in a few left the potential's cell as it was.", "In our tests the cohesive energies of 22 transition metals missed by 0.4 eV per atom on average, and a compound carries its elements' errors in proportion.", "The states at the Fermi level are averaged over about 0.1 eV.", "The formation energy is relative to bcc Nb, hcp Ru, fcc Rh and α-Ga.", "Our list of phases has no other structure of this formula, so none was compared."], "values": {"formation_energy_eV_per_atom": -0.583, "energy_above_hull_meV_per_atom": 55, "cohesive_energy_eV_per_atom": 5.83, "band_gap_eV": 0.0, "states_at_fermi_level_per_eV_per_atom": 0.29, "unenhanced_sommerfeld_coefficient_mJ_per_K2_per_mol_of_atoms": 0.69, "density_g_per_cm3": 10.34, "volume_Å3_per_atom": 14.72, "magnetic_order": "none", "dimensions_of_bonding": 3, "is_polar": false, "nearest_neighbours_Å": {"Nb–Rh": 2.69, "Nb–Ru": 2.69, "Ru–Ga": 2.69}, "neighbours": {"Nb": "4 Ru at 2.69 Å, 4 Rh at 2.69 Å and 4 Ga at 2.93 Å [cuboctahedron]", "Ru": "4 Nb at 2.69 Å, 4 Ga at 2.69 Å and 4 Rh at 2.93 Å [cuboctahedron]", "Rh": "4 Nb at 2.69 Å, 4 Ga at 2.69 Å and 4 Ru at 2.93 Å [cuboctahedron]", "Ga": "4 Ru at 2.69 Å, 4 Rh at 2.69 Å and 4 Nb at 2.93 Å [cuboctahedron]"}, "lowest_mixture_of_other_formulas": [{"formula": "Rh2NbGa", "space_group": "I4/mmm", "share_of_atoms": 0.5, "formation_energy_eV_per_atom": -0.687, "structure_is_from": "Alexandria"}, {"formula": "Ru2NbGa", "space_group": "Fm-3m", "share_of_atoms": 0.5, "formation_energy_eV_per_atom": -0.587, "structure_is_from": "the Materials Project"}], "energy_above_that_mixture_meV_per_atom": 55}, "structure": {"cell": {"a": 4.145, "c": 6.853}, "sites": [["Nb", "2a", 0, 0, 0], ["Ru", "2c", 0, 0.5, 0.25], ["Rh", "2d", 0, 0.5, 0.75], ["Ga", "2b", 0, 0, 0.5]], "relaxed_in": "r²SCAN", "before_relaxation": {"source": "a calculated one from the Alexandria database", "space_group": "I-4m2", "cell": {"a": 4.173, "c": 6.946}, "sites": [["Nb", "2a", 0, 0, 0], ["Ru", "2c", 0, 0.5, 0.25], ["Rh", "2d", 0, 0.5, 0.75], ["Ga", "2b", 0, 0, 0.5]]}}, "notes_on_the_results": {"notes": ["No lower state came from starting with parallel or opposed spins."]}, "run_times": {"relaxation_and_ground_state": ["The learned potential PET-MAD, first guess at the structure, which DFT may not use (4 atoms): 10 s on 4 vCPUs (AMD EPYC).", "r²SCAN single point, 8 runs: from 8 s (4 atoms, 144 k-points, spin-polarised) to 37 s (8 atoms, 300 k-points, spin-polarised, light settings) on 4 vCPUs (AMD EPYC), summing to 2.1 min.", "r²SCAN relaxation (4 atoms, 9×9×9 k-mesh, 6 steps): 16 s on 4 vCPUs (AMD EPYC).", "r²SCAN relaxation (4 atoms, 3,888 k-points, 5 steps): 14 s on 16 vCPUs (AMD EPYC).", "r²SCAN single point with band energies (4 atoms, 800 k-points, bands at 301 k-points): 18 s on 4 vCPUs (AMD EPYC).", "Together these used 15 vCPU-minutes."]}}